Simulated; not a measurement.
{"formula": "VCoGa", "space_group": "P-62m", "property": "orbital make-up of the electronic states", "method": {"name": "r²SCAN, with Löwdin's projections of the states", "program": "our DFT code", "known_error": "In our tests on 61 crystals, our DFT code and VASP agreed within 0.05 eV on a centre and 1 point on a share nine times in ten, but another choice of orbitals often changes a share by 10 to 60% of itself, and typically moves a centre by 0.1 eV, or by 0.3 for an early metal's d and 0.7 for a metal's p."}, "notes": ["Our DFT code projects the states on free atoms' orbitals, made orthogonal by Löwdin's method, and our own script averages over energy, so counts and shares are approximate.", "A shell's centre is the mean energy of the middle 80% of its filled states, over all its element's atoms, and its marks are the means around their 10% and 90% points. Its count includes its share of the bonds, so a formally empty shell has one too.", "Energies are from the Fermi level, and states are counted down to −12 eV, or −17 for V 3d, Ga 4s and Ga 4p. A shell may have gaps between its marks, so its centre is a mean and needn't be a level. Weight in a distant band can pull a mark far out, and the centre too.", "Densities of states are of both spins, and are converged to about 5%, except beside narrow peaks and in dips. Those at the Fermi level are averaged over about 0.1 eV, so beside a steep edge they take in its tail.", "The rest of the states lies in shells that aren't named, such as most elements' outer s, or in no orbital, as between the atoms. Most metals' empty p shells aren't projected on, so their neighbours' counts and shares take in part of that weight.", "The remaining notes are on the crystal's structure and ground state.", "r²SCAN puts the magnetic metals Cr, Fe and Co too low in energy beside many of their compounds, so one that has been made can seem unstable, most of all where that element is among its competing phases."], "caution": "The crystal's structure or ground state is in some doubt; see the notes after the results.", "values": {"filled_shells": {"V 3d": {"electrons_per_atom": 3.9, "centre_eV": -2.04, "lower_mark_eV": -4.6, "upper_mark_eV": -0.5}, "Co 3d": {"electrons_per_atom": 7.9, "centre_eV": -2.06, "lower_mark_eV": -3.6, "upper_mark_eV": -0.9}, "Ga 4s": {"electrons_per_atom": 1.1, "centre_eV": -7.7, "lower_mark_eV": -10.1, "upper_mark_eV": -3.5}, "Ga 4p": {"electrons_per_atom": 2.6, "centre_eV": -3.88, "lower_mark_eV": -7.7, "upper_mark_eV": -1.1}}, "states_at_the_fermi_level_per_eV_per_atom": 0.4, "mean_states_per_eV_per_atom_in_ranges_from_the_fermi_level": {"−1.5 to 0 eV": 1.0, "−0.3 to 0 eV": 0.49, "0 to 0.3 eV": 0.51, "0 to 1.5 eV": 1.08}, "shares_at_the_fermi_level_percent": {"V 3d": 50, "Co 3d": 36, "Ga 4p": 9, "the rest": 4}, "states_at_the_fermi_level_per_eV_per_atom_of_its_element": {"V 3d": 0.6, "Co 3d": 0.44, "Ga 4s": 0.005, "Ga 4p": 0.11}}, "structure": {"cell": {"a": 6.927, "c": 2.665}, "sites": [["V", "3f", 0.3654, 0, 0], ["Co", "1a", 0, 0, 0], ["Co", "2d", "1/3", "2/3", 0.5], ["Ga", "3g", 0.7013, 0, 0.5]], "relaxed_in": "r²SCAN", "starting_structure": "a calculated one from the Alexandria database"}, "ground_state": {"method": "r²SCAN", "program": "our DFT code", "energy_above_hull_meV_per_atom": 94, "magnetic_order": "antiferromagnetic"}, "notes_on_the_results": {"notes": ["Within 1.5 eV of the Fermi level the density of states, per eV and atom and averaged over about 0.1 eV, is highest (1.80) at −1.20 eV. Within 1.5 eV of the Fermi level it is lowest (0.40) at the Fermi level.", "The remaining notes are on the crystal's structure and ground state.", "DFT often gives a metal weak moments that the real one lacks, so this one's may not be real."]}, "run_times": {"this_property": ["Our DFT code, r²SCAN single point with density of states (18 atoms, 252 k-points, 1,573-point k-mesh for the density of states, spin-polarised): 91 s on 16 vCPUs (AMD EPYC)."]}}